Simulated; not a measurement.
{"formula": "CuF", "space_group": "F-43m", "property": "relaxed structure and ground state", "method": {"name": "PBE0", "program": "dft", "in_general": "The crystal is relaxed with density functional theory in a plane-wave PAW code, using PBE0, a hybrid functional with a quarter of exact exchange, with spin. DFT starts from a learned potential's guess (PET-MAD or PET-OMat) where that lies near the starting structure, and from the starting structure too where the guess goes far. A few collinear magnetic orders are tried wherever a moment survives, and the relaxation keeps the starting symmetry unless such an order lowers it. All this is at 0 K, for perfectly ordered crystals, without zero-point energy, spin–orbit coupling, a Hubbard U or long-range dispersion forces. Here r²SCAN relaxes each crystal first and searches its magnetic orders. PBE0 then relaxes it again on a coarser k-mesh, and its energy is corrected to the usual mesh by the change that r²SCAN shows between the two. In HSE06, where we tested it, that leaves an error of about 2 meV per atom in an insulator, and up to 20 in a metal. Where both functionals give a crystal no moments and a gap of over 0.15 eV, and r²SCAN shows that the coarser mesh displaces its structure, that is corrected in the same way.", "caveats": ["This zinc-blende CuF rests on an early report, and its existence is doubted."]}, "structure": {"cell": {"a": 4.864}, "sites": [["Cu", "4a", 0, 0, 0], ["F", "4c", 0.25, 0.25, 0.25]], "relaxed_in": "PBE0", "starting_structure": "a calculated one from the Materials Project", "before_relaxation": {"space_group": "F-43m", "cell": {"a": 4.847}, "sites": [["Cu", "4a", 0, 0, 0], ["F", "4c", 0.25, 0.25, 0.25]]}}, "values": {"volume_Å3_per_atom": 14.39, "density_g_per_cm3": 4.76, "formation_energy_eV_per_atom": -1.037, "band_gap_eV": 1.23, "least_direct_gap_eV": 1.23, "magnetic_order": "none"}, "notes_on_the_results": {"notes": ["Relaxed CuF: space group F-43m, 2 atoms in the primitive cell, 14.39 Å³ per atom, 4.76 g/cm³", "Neighbours: Cu has 4 F at 2.11 Å [CuF₄ tetrahedron]. F has 4 Cu at 2.11 Å. The shortest Cu–Cu distance is 3.44 Å.", "Formation energy: −1.037 eV per atom, from fcc Cu (space group Fm-3m) and F₂ molecules.", "Magnetism: no moments. No lower state with moments came from a search in r²SCAN, or from a start with high spins in PBE0.", "PBE0 began from r²SCAN's result, and ran on a coarser k-mesh. r²SCAN makes this crystal a metal, unlike PBE0, so it can't correct the energy for that mesh, which may leave it off by up to about 20 meV per atom.", "r²SCAN had relaxed the crystal to 13.65 Å³ per atom.", "Band gap (PBE0): 1.23 eV, direct, at Γ. On this structure r²SCAN has no gap."]}, "run_times": {"this_calculation": ["The learned potential PET-MAD, first guess at the structure, which DFT may not use (2 atoms): 13 s on 4 vCPUs (Intel Xeon).", "r²SCAN single point, 9 runs: from 1 s (2 atoms, 9×9×9 k-mesh, light settings) to 12 s (4 atoms, 432 k-points, spin-polarised, light settings) on 4 vCPUs, summing to 39 s.", "r²SCAN relaxation, 2 runs (2 atoms): 8 s (20×20×20 k-mesh, 2 steps) and 89 s (15×15×15 k-mesh, spin-polarised, 4 steps) on 4 vCPUs.", "PBE0 single point, 5 runs (2 atoms): from 3 s (8×8×8 k-mesh) to 35 s (12×12×12 k-mesh, spin-polarised) on 16 vCPUs (AMD EPYC), summing to 1.7 min.", "PBEsol+U single point (2 atoms, 5×5×5 k-mesh, spin-polarised): 1 s on 4 vCPUs (AMD EPYC).", "PBE0 relaxation (2 atoms, 12×12×12 k-mesh, 5 steps): 4.5 min on 16 vCPUs (Intel Xeon).", "r²SCAN single point with band energies (2 atoms, 12×12×12 k-mesh, bands at 232 k-points): 5 s on 4 vCPUs (Intel Xeon).", "PBE0 single point with band energies (2 atoms, 8×8×8 k-mesh, bands at 3 k-points): 10 s on 16 vCPUs (Intel Xeon).", "Together these used 1.9 vCPU-hours."]}}